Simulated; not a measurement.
{"material": "amorphous In₃₅Sn₃₅Mg₃₀ oxide", "family": "amorphous oxide semiconductors", "design": {"base": "In", "second": "Mg", "second_percent": 30, "third": "Sn", "third_percent": 35, "fourth": null, "fourth_percent": 0}, "nominal_atomic_percent": {"In": 13.86, "Mg": 11.88, "O": 60.4, "Sn": 13.86}, "method": "One cell of this glass, which learned potentials quenched from the melt and DFT then relaxed. One cell's values scatter about the glass's. Springs kept the hot anions from pairing. So fast a quench leaves more disorder than a real glass has, and the composition may really crystallise or unmix. VASP then calculated the cells in r²SCAN+rVV10 at one k-point, without spin. A cell counts as relaxed if no force is over 0.15 eV/Å. A learned potential proposes how the ions follow a strain or a field, and directions in which it slides are pinned. That can leave one cell's modulus a fifth too high. The moduli are Voigt's averages, an upper bound. Neighbours are counted within 1.32 times the cation's usual distance to its three nearest anions, and their means are over the cations. The mean bond length averages each kind of bond's median. The formation energy is from the elements' crystals and molecules, whose runs had their own cutoff and k-meshes, with no correction. The electrons' responses are plain r²SCAN's. The spectrum is of independent electrons on a finer mesh, with the empty bands raised by HSE06's shift. Tauc's line is fitted where α is 30,000 to 200,000 per cm, and no gap is given where it ends well below the cells' lowest transitions. The index is at 633 nm, from ε∞ in a finite field, with that spectrum's dispersion.", "check_against_measurements": {"summary": "Against measurements on dense films and bulk glasses of oxides and oxynitrides, this method's mean error, and its root-mean-square error in a change, were: density 1% low and 5% (45 cases); Young's modulus 18% low and 21% (29 cases); index 1% high and 3% (34 cases); dielectric constant κ 3% low and 37% (76 cases); Tauc gap 13% low and 23% (31 cases, and 1 with no value). Over amorphous materials of all sorts, they were 1% high and 2% for 50 bond lengths, and 1% high and 13% for 53 coordination numbers. No formation energy or thermal conductivity was compared.", "properties": {"density": {"bar": "met", "least_change_taken_as_resolved": "12%"}, "Young's modulus": {"bar": "missed, with an error in a change of 21% (23% among films), against a bar of 11% and 64% for predicting no change", "least_change_taken_as_resolved": "26%"}, "refractive index": {"bar": "missed, with an error in a change of 4.1% among films, against a bar of 3.5% and 19% for predicting no change", "least_change_taken_as_resolved": "7%"}, "dielectric constant κ": {"bar": "missed, with an error in a change of 37% (45% among films), against a bar of 15% and 90% for predicting no change", "least_change_taken_as_resolved": "57%"}, "mean bond length": {"bar": "missed, with an error in a change of 2.7% among films, against a bar of 2% and 22% for predicting no change", "least_change_taken_as_resolved": "4%"}, "mean coordination number": {"bar": "missed, with an error in a change of 13% (15% among films), against a bar of 10% and 69% for predicting no change", "least_change_taken_as_resolved": "17%"}}}, "atoms_in_the_cell": {"In": 14, "Mg": 12, "O": 61, "Sn": 14}, "density_g_per_cm3": 6.013, "youngs_modulus_gpa": 122.198, "mean_coordination": 5.675, "mean_bond_length_angstrom": 2.105, "formation_energy_ev_per_atom": -2.046, "bulk_modulus_gpa": 108.321, "shear_modulus_gpa": 46.57, "failures": [], "structure_from_the_learned_potential": {"cubic_cell_side_angstrom": 10.799, "positions_angstrom": {"In": [[6.913, 2.913, 8.953], [4.004, 2.088, 6.854], [6.898, 5.168, 3.603], [3.964, 5.077, 4.314], [1.705, 2.523, 4.649], [3.035, 9.413, 5.219], [2.384, 6.626, 10.026], [5.951, 2.39, 1.505], [6.001, 10.281, 6.113], [6.514, 7.944, 8.53], [0.745, 10.539, 10.31], [0.104, 6.201, 1.74], [8.031, 2.059, 5.597], [10.424, 2.377, 2.274]], "Mg": [[3.175, 3.906, 1.743], [5.454, 2.403, 4.297], [0.554, 0.37, 6.775], [9.664, 5.63, 8.782], [0.92, 7.876, 7.746], [5.81, 10.23, 2.841], [5.203, 5.452, 10.419], [10.234, 2.441, 9.362], [5.239, 8.83, 0.301], [1.449, 6.567, 4.664], [7.141, 5.275, 6.866], [5.713, 7.617, 4.864]], "O": [[6.466, 3.937, 0.002], [8.158, 1.266, 9.436], [3.049, 7.424, 8.189], [5.078, 3.948, 2.669], [1.982, 0.13, 4.005], [10.254, 9.261, 4.66], [6.815, 7.731, 10.568], [9.483, 6.411, 10.759], [1.557, 8.846, 9.479], [7.866, 5.867, 1.926], [10.212, 4.152, 7.169], [7.211, 9.771, 7.715], [9.12, 9.697, 10.495], [7.372, 8.954, 2.264], [1.786, 1.987, 6.652], [7.224, 0.228, 4.321], [5.889, 1.58, 6.049], [4.798, 1.11, 3.036], [7.653, 8.342, 5.068], [8.922, 3.948, 9.566], [1.517, 10.396, 1.439], [10.662, 5.944, 3.711], [10.695, 0.611, 8.618], [4.96, 9.4, 4.492], [4.821, 2.375, 8.772], [2.614, 5.534, 2.796], [3.752, 3.072, 4.957], [9.663, 0.166, 2.539], [5.084, 6.758, 3.217], [4.13, 9.463, 1.832], [1.31, 3.133, 9.201], [1.682, 7.29, 1.043], [2.619, 0.591, 9.515], [5.399, 7.963, 6.764], [1.443, 4.563, 5.424], [7.517, 3.436, 7.121], [5.712, 5.807, 8.496], [9.915, 8.877, 7.598], [10.276, 2.834, 4.368], [4.908, 9.295, 9.311], [4.244, 7.038, 0.35], [10.408, 1.439, 0.33], [6.58, 0.42, 1.074], [3.237, 6.78, 5.464], [4.014, 10.677, 6.865], [3.795, 2.043, 0.843], [7.239, 3.179, 4.054], [8.242, 6.692, 7.763], [2.038, 8.241, 3.604], [8.243, 2.562, 1.479], [1.737, 9.505, 6.828], [10.419, 4.226, 1.299], [0.86, 5.939, 8.704], [9.315, 0.704, 6.442], [3.378, 4.435, 7.521], [1.844, 2.426, 2.546], [0.11, 6.772, 6.184], [3.369, 4.509, 10.611], [5.674, 5.522, 5.532], [8.375, 5.667, 5.246], [10.039, 8.234, 2.096]], "Sn": [[0.569, 9.549, 2.984], [3.134, 2.58, 9.819], [8.457, 7.96, 0.818], [3.188, 9.658, 8.462], [10.163, 4.743, 5.2], [8.511, 0.642, 0.616], [4.269, 6.266, 7.132], [8.519, 9.676, 3.758], [3.42, 7.416, 2.184], [8.5, 4.476, 0.626], [1.391, 4.267, 7.515], [9.139, 7.642, 6.187], [3.07, 0.618, 2.204], [8.93, 10.536, 8.221]]}}, "structure_relaxed_by_dft": {"cubic_cell_side_angstrom": 10.781, "positions_angstrom": {"In": [[6.897, 2.916, 8.925], [3.996, 2.075, 6.845], [6.878, 5.17, 3.587], [3.937, 5.059, 4.318], [1.69, 2.502, 4.644], [3.032, 9.366, 5.216], [2.393, 6.593, 10.008], [5.94, 2.389, 1.498], [5.993, 10.265, 6.108], [6.508, 7.931, 8.519], [0.735, 10.515, 10.293], [0.122, 6.183, 1.728], [8.034, 2.057, 5.571], [10.403, 2.366, 2.272]], "Mg": [[3.161, 3.898, 1.746], [5.448, 2.406, 4.296], [0.552, 0.354, 6.755], [9.65, 5.623, 8.767], [0.925, 7.858, 7.736], [5.803, 10.218, 2.84], [5.206, 5.45, 10.409], [10.219, 2.437, 9.343], [5.241, 8.831, 0.304], [1.439, 6.55, 4.646], [7.135, 5.268, 6.847], [5.709, 7.609, 4.854]], "O": [[6.452, 3.934, 0.0], [8.134, 1.263, 9.42], [3.053, 7.411, 8.182], [5.063, 3.944, 2.671], [1.976, 0.129, 4.006], [10.237, 9.24, 4.66], [6.81, 7.724, 10.554], [9.47, 6.398, 10.731], [1.554, 8.826, 9.466], [7.85, 5.869, 1.912], [10.187, 4.142, 7.153], [7.201, 9.75, 7.702], [9.108, 9.673, 10.483], [7.369, 8.936, 2.266], [1.775, 1.989, 6.654], [7.207, 0.247, 4.298], [5.887, 1.583, 6.046], [4.794, 1.112, 3.036], [7.632, 8.349, 5.069], [8.908, 3.94, 9.544], [1.52, 10.377, 1.434], [10.627, 5.932, 3.696], [10.679, 0.614, 8.597], [4.956, 9.384, 4.481], [4.817, 2.37, 8.76], [2.595, 5.526, 2.791], [3.735, 3.052, 4.949], [9.654, 0.169, 2.545], [5.075, 6.74, 3.217], [4.123, 9.454, 1.834], [1.307, 3.136, 9.191], [1.687, 7.28, 1.029], [2.612, 0.594, 9.502], [5.389, 7.952, 6.752], [1.441, 4.55, 5.402], [7.52, 3.432, 7.096], [5.712, 5.784, 8.485], [9.901, 8.859, 7.593], [10.239, 2.818, 4.368], [4.907, 9.295, 9.294], [4.252, 7.032, 0.354], [10.388, 1.436, 0.33], [6.556, 0.408, 1.063], [3.22, 6.783, 5.457], [4.002, 10.659, 6.851], [3.786, 2.042, 0.846], [7.232, 3.187, 4.039], [8.231, 6.682, 7.749], [2.027, 8.221, 3.59], [8.215, 2.554, 1.477], [1.729, 9.479, 6.816], [10.394, 4.212, 1.306], [0.865, 5.925, 8.68], [9.293, 0.679, 6.418], [3.376, 4.423, 7.498], [1.838, 2.423, 2.542], [0.113, 6.756, 6.172], [3.364, 4.508, 10.598], [5.653, 5.513, 5.53], [8.351, 5.678, 5.229], [10.043, 8.215, 2.086]], "Sn": [[0.568, 9.538, 2.979], [3.129, 2.577, 9.804], [8.451, 7.937, 0.826], [3.182, 9.647, 8.454], [10.134, 4.734, 5.187], [8.489, 0.636, 0.614], [4.267, 6.252, 7.121], [8.504, 9.673, 3.76], [3.417, 7.403, 2.177], [8.484, 4.467, 0.621], [1.388, 4.252, 7.494], [9.128, 7.64, 6.174], [3.068, 0.615, 2.202], [8.914, 10.515, 8.214]]}}, "run_times": ["melt and quench on the learned potential PET-MAD-S 1.6 (with VASP's single points, to correct its pressure), 6 runs (101 atoms): 2,517 to 6,965 s each on 16 vCPUs (AMD EPYC, Intel Xeon).", "r²SCAN+rVV10 relaxation in VASP, 6 runs (101 atoms): 492 to 1,697 s each on 16 vCPUs (AMD EPYC, Intel Xeon).", "r²SCAN response to a field in VASP, 4 runs (101 atoms): 1,110 to 2,513 s each on 16 vCPUs (AMD EPYC, Intel Xeon).", "r²SCAN+rVV10 force constants in VASP, 4 runs (101 atoms): 788 to 1,076 s each on 16 vCPUs (AMD EPYC, Intel Xeon).", "r²SCAN+rVV10 elastic constants in VASP, 6 runs (101 atoms): 1,059 to 2,058 s each on 16 vCPUs (AMD EPYC, Intel Xeon).", "HSE06 levels in VASP, 4 runs (101 atoms): 222 to 324 s each on 16 vCPUs (AMD EPYC, Intel Xeon).", "r²SCAN optical spectrum in VASP, 4 runs (101 atoms): 954 to 2,432 s each on 16 vCPUs (AMD EPYC, Intel Xeon)."]}